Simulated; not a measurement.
{"material": "Pt on Cd₂SeTe(110)", "family": "semiconductors under one contact", "design": {"semiconductor": "Cd2SeTe", "face": "(110)", "contact": "Pt"}, "name": "Pt on Cd₂SeTe(110)", "semiconductor": "Cd2SeTe", "semiconductor_face": "(110)", "contact": "Pt", "contact_structure": "fcc", "contact_space_group": "Fm-3m", "spin": "none, so any magnetic order is left out", "terminating_element": null, "segregated_element": null, "method": "Periodic cells of alternating semiconductor and contact, each with two interfaces and its own orientation of the contact, which takes the strain. The learned potential PET-MAD chose each cell's endings and arrangement. Our DFT code then relaxed all but the semiconductor's middle in r²SCAN (PAW, 480 eV). A barrier joins r²SCAN's Fermi level to the bulk's HSE06 band edges through the electrostatic potential in that middle, with spin–orbit coupling in the valence edge. It and the interface energy are means of the cell's two interfaces. The interface energy is against the bulk semiconductor and the strained contact, whose strain energy is the learned potential's, at the chemical potentials given, which are in the middle of any range that is left free, and against the pure element for any added atoms. That with no reservoir has each cell at the potentials that favour it least, of those that the two crystals allow with the difference between the two mixed elements held as given. A relaxation has settled once its forces are under 0.12 eV/Å and the next step promises under 0.03 eV, or once they are under 0.35 eV/Å and two steps have gained under 0.03 eV.", "check_against_measurements": {"summary": "The calculated electron barriers were compared with 84 published values, for cleanly laid metals and a few silicides on 16 semiconductors, and their difference between two semiconductors under one contact was 0.42 eV off (root mean square), or 0.38 eV without two partly finished cases. Diamond, SiC, GaN and ZnO were then set aside, as their barriers had been 0.6 to 1.2 eV off in separate checks of changing the contact, and on the other eleven it was 0.30 eV off, against 0.58 eV for predicting none, with barriers that were 0.16 eV too low on average, and nearly 0.4 eV on ZnS, ZnTe and CdTe. The difference between two contacts on one III–V crystal was worse than predicting none, and so was that between two nitrides or other such compounds on Si or Ge. On Ge, counting a later comparison, six of the seven contacts that were calculated under 0.35 eV measure 0.49 to 0.60. The ordered alloys, InAs, GaSb, AlSb, AlP, BP, BAs, BeTe, CdSe, the polar faces of CdS, compound contacts on any of these but Si and Ge, hole barriers, interface energies and the effect of changing the face are unchecked.", "properties": {"electron barrier": {"bar": "missed, with an error in a change of 0.42 eV, against a bar of 0.40 and 1.50 for predicting no change, once two partly finished cases are counted", "least_change_taken_as_resolved": "0.45 eV"}}, "failed": {"a barrier's change between two contacts on one III–V crystal": "an error in a change of 0.22 eV, against a bar of 0.40 and 0.17 for predicting no change", "a barrier's change between two nitrides or other such compounds on Si or Ge": "an error in a change of 0.36 eV, against a bar of 0.40 and 0.26 for predicting no change"}}, "notes": ["every interface is clean and at 0 K; the search lets the outer 3 to 4 Å of each crystal mix, which for a reactive metal can take up most or all of the contact, as that may be only 11 Å thick", "the search is short and can miss the lowest arrangement, and the barriers have no image lowering or band bending", "the k-mesh is shifted to leave out the zone's centre, so states at a band's very edge aren't sampled; a negative barrier means that the Fermi level lies in the band, and its size is rough", "VASP supplied the band edges' small steps from the k-mesh to the true extrema, and the spin–orbit shift", "the two mixed elements' chemical potentials differ as the energies of formation of CdSe and CdTe do, or as nearly as the contact allows", "Cd₂SeTe is an ordered crystal, which stands for the alloy with equal parts", "a parent compound's calculated gap is 0.2 to 0.4 eV too narrow, so this crystal's is probably narrower than the real alloy's"], "caution": "Some of these results are doubtful; see the notes after them.", "electron_barrier_eV": -0.12, "hole_barrier_eV": 1.22, "hse06_band_gap_eV": 1.1, "interface_energy_J_per_m2": 0.43, "interface_energy_with_no_reservoir_J_per_m2": 0.45, "values_are": "means over the cells", "cells_without_a_result": 0, "barrier_standard_error_eV": 0.11, "barrier_standard_error_is": "from these cells' scatter", "chemical_potentials_against_the_elements_eV": {"Cd": -0.55, "Se": -0.95, "Te": -0.55, "Pt": 0.0}, "cells": [{"contact_face": "(110)", "contact_strains_percent": [-1.1, -1.7], "area_angstrom2": 85.4, "formula": "Cd40Pt71Se18Te21", "electron_barrier_eV": -0.02, "hole_barrier_eV": 1.11, "interface_energy_J_per_m2": 0.48, "k_mesh": [4, 2, 1], "largest_force_eV_per_angstrom": 0.077, "relaxation_settled": true, "thickest_mixed_layer_angstrom": 2.8, "contact_atoms": 71, "contact_atoms_over_3.6_angstrom_from_the_semiconductors": 37, "structure_from_the_learned_potential": {"lattice_angstrom": [[4.501, 6.324, 0.0], [-9.002, 6.324, 0.0], [3.4, 0.761, 41.425]], "species": ["Pt", "Pt", "Pt", "Pt", "Pt", "Pt", "Pt", "Pt", "Pt", "Pt", "Pt", "Pt", "Pt", "Pt", "Pt", "Pt", "Pt", "Pt", "Pt", "Pt", "Pt", "Pt", "Cd", "Cd", "Te", "Pt", "Cd", "Cd", "Te", "Te", "Se", "Cd", "Se", "Cd", "Se", "Cd", "Te", "Cd", "Te", "Te", "Cd", "Cd", "Se", "Cd", "Se", "Cd", "Se", "Cd", "Cd", "Te", "Cd", "Te", "Cd", "Te", "Se", "Cd", "Se", "Cd", "Se", "Cd", "Cd", "Te", "Cd", "Te", "Cd", "Te", "Se", "Cd", "Se", "Cd", "Se", "Cd", "Cd", "Te", "Cd", "Te", "Cd", "Te", "Se", "Cd", "Se", "Cd", "Se", "Cd", "Cd", "Te", "Cd", "Cd", "Te", "Te", "Se", "Cd", "Se", "Se", "Pt", "Cd", "Cd", "Te", "Cd", "Pt", "Te", "Te", "Cd", "Cd", "Pt", "Pt", "Pt", "Pt", "Pt", "Pt", "Pt", "Pt", "Pt", "Pt", "Pt", "Pt", "Pt", "Pt", "Pt", "Pt", "Pt", "Pt", "Pt", "Pt", "Pt", "Pt", "Pt", "Pt", "Pt", "Pt", "Pt", "Pt", "Pt", "Pt", "Pt", "Pt", "Pt", "Pt", "Pt", "Pt", "Pt", "Pt", "Pt", "Pt", "Pt", "Pt", "Pt", "Pt", "Pt", "Pt"], "cartesian_positions_angstrom": [[-5.212, 4.778, -18.27], [-7.448, 6.364, -18.178], [-2.938, 7.915, -18.166], [-2.961, 3.174, -18.147], [-0.672, 1.597, -18.08], [-5.234, 9.531, -18.084], [-0.664, 6.343, -18.037], [1.551, 4.758, -18.004], [-2.993, 10.322, -16.807], [-5.188, 7.14, -16.756], [-0.671, 8.689, -16.714], [-2.958, 5.538, -16.704], [1.554, 7.094, -16.645], [1.554, 2.37, -16.6], [-0.682, 4.028, -16.589], [3.794, 5.576, -16.544], [-5.209, 4.739, -15.434], [-2.924, 7.842, -15.345], [-2.973, 3.236, -15.276], [-7.413, 6.383, -15.186], [-0.674, 1.661, -15.145], [-5.166, 9.528, -15.128], [1.521, 4.6, -14.936], [-0.619, 6.55, -14.898], [-2.572, 9.996, -14.008], [-0.904, 4.14, -13.723], [-3.35, 5.682, -13.619], [-5.008, 11.98, -13.541], [-5.961, 7.703, -13.473], [1.826, 7.8, -13.374], [0.108, 4.691, -11.461], [2.2, 3.076, -11.286], [-4.316, 4.859, -11.163], [-2.147, 3.277, -11.15], [-4.657, 11.09, -11.052], [-2.2, 10.032, -11.05], [-2.202, 7.985, -9.131], [-0.027, 6.188, -9.133], [2.218, 7.883, -8.966], [-6.774, 7.851, -8.959], [-4.443, 6.297, -8.922], [4.452, 6.225, -8.816], [-4.484, 4.758, -6.739], [-2.2, 9.557, -6.766], [-4.495, 10.989, -6.68], [2.208, 3.27, -6.743], [-0.02, 4.776, -6.82], [-2.249, 3.277, -6.731], [-4.501, 6.213, -4.5], [-2.25, 7.905, -4.5], [-4.501, 12.537, -4.5], [-6.751, 7.905, -4.5], [0.0, 6.213, -4.5], [2.25, 7.905, -4.5], [-4.501, 4.744, -2.25], [-2.25, 9.598, -2.25], [-4.501, 11.068, -2.25], [2.25, 3.273, -2.25], [0.0, 4.744, -2.25], [-2.25, 3.273, -2.25], [-4.501, 6.213, 0.0], [-2.25, 7.905, 0.0], [-4.501, 12.537, 0.0], [-6.751, 7.905, 0.0], [0.0, 6.213, 0.0], [2.25, 7.905, 0.0], [-4.501, 4.744, 2.25], [-2.25, 9.598, 2.25], [-4.501, 11.068, 2.25], [2.25, 3.273, 2.25], [0.0, 4.744, 2.25], [-2.25, 3.273, 2.25], [-4.501, 6.213, 4.5], [-2.25, 7.905, 4.5], [-4.501, 12.537, 4.5], [-6.751, 7.905, 4.5], [0.0, 6.213, 4.5], [2.25, 7.905, 4.5], [-4.578, 4.621, 6.637], [-2.386, 9.572, 6.736], [-4.557, 11.114, 6.816], [2.307, 3.126, 6.891], [0.083, 4.667, 6.635], [-2.238, 3.303, 6.765], [0.284, 6.457, 8.556], [-2.295, 7.604, 8.79], [-0.034, 0.03, 9.029], [-4.625, 6.039, 8.863], [-6.685, 7.888, 9.282], [-2.161, 1.876, 9.212], [0.615, 4.938, 10.711], [-2.712, 9.492, 10.732], [-4.748, 4.204, 10.858], [-4.645, 11.08, 11.212], [-2.848, 2.821, 11.637], [-6.706, 9.358, 11.846], [-1.56, 5.154, 12.015], [-0.64, 2.047, 12.828], [1.154, 6.099, 12.994], [-4.028, 4.869, 13.125], [-2.228, 8.112, 13.232], [-6.239, 6.379, 13.396], [-4.582, 11.201, 13.918], [0.626, 8.73, 14.334], [-6.32, 8.799, 14.488], [0.357, 3.853, 14.517], [-1.904, 10.302, 14.627], [-1.803, 5.527, 14.687], [-4.076, 7.156, 14.732], [2.84, 7.074, 14.772], [0.461, 6.299, 15.956], [2.633, 4.692, 16.029], [-4.06, 4.7, 16.058], [-6.346, 6.306, 16.071], [-4.077, 9.507, 16.078], [0.493, 1.591, 16.106], [-1.762, 7.94, 16.107], [-1.766, 3.188, 16.1], [-4.088, 11.853, 17.43], [0.49, 8.678, 17.448], [-6.294, 8.699, 17.502], [2.705, 7.097, 17.488], [-1.776, 5.547, 17.524], [-1.809, 10.272, 17.502], [0.473, 3.965, 17.589], [-4.052, 7.123, 17.594], [-4.068, 4.719, 18.933], [-1.77, 7.936, 18.94], [-6.326, 6.308, 18.929], [-4.055, 9.513, 18.976], [0.462, 1.564, 18.99], [2.712, 4.74, 18.982], [-1.792, 3.15, 18.971], [0.479, 6.338, 18.944], [-1.811, 10.297, 20.419], [-4.072, 7.118, 20.395], [-4.054, 11.854, 20.41], [-6.298, 8.691, 20.444], [2.714, 7.093, 20.395], [0.476, 3.957, 20.451], [0.462, 8.693, 20.392], [-1.792, 5.54, 20.352], [-4.052, 9.518, 21.882], [-6.33, 6.312, 21.894], [2.723, 4.758, 21.935], [0.458, 1.543, 21.872], [0.496, 6.334, 21.846], [-1.8, 3.121, 21.82], [-1.795, 7.928, 21.782], [-4.074, 4.741, 21.806]]}, "structure_relaxed_in_r2scan": {"lattice_angstrom": [[4.501, 6.324, 0.0], [-9.002, 6.324, 0.0], [3.396, 0.772, 41.371]], "species": ["Pt", "Pt", "Pt", "Pt", "Pt", "Pt", "Pt", "Pt", "Pt", "Pt", "Pt", "Pt", "Pt", "Pt", "Pt", "Pt", "Pt", "Pt", "Pt", "Pt", "Pt", "Pt", "Cd", "Cd", "Te", "Pt", "Cd", "Cd", "Te", "Te", "Se", "Cd", "Se", "Cd", "Se", "Cd", "Te", "Cd", "Te", "Te", "Cd", "Cd", "Se", "Cd", "Se", "Cd", "Se", "Cd", "Cd", "Te", "Cd", "Te", "Cd", "Te", "Se", "Cd", "Se", "Cd", "Se", "Cd", "Cd", "Te", "Cd", "Te", "Cd", "Te", "Se", "Cd", "Se", "Cd", "Se", "Cd", "Cd", "Te", "Cd", "Te", "Cd", "Te", "Se", "Cd", "Se", "Cd", "Se", "Cd", "Cd", "Te", "Cd", "Cd", "Te", "Te", "Se", "Cd", "Se", "Se", "Pt", "Cd", "Cd", "Te", "Cd", "Pt", "Te", "Te", "Cd", "Cd", "Pt", "Pt", "Pt", "Pt", "Pt", "Pt", "Pt", "Pt", "Pt", "Pt", "Pt", "Pt", "Pt", "Pt", "Pt", "Pt", "Pt", "Pt", "Pt", "Pt", "Pt", "Pt", "Pt", "Pt", "Pt", "Pt", "Pt", "Pt", "Pt", "Pt", "Pt", "Pt", "Pt", "Pt", "Pt", "Pt", "Pt", "Pt", "Pt", "Pt", "Pt", "Pt", "Pt", "Pt", "Pt", "Pt"], "cartesian_positions_angstrom": [[-5.199, 4.773, -18.265], [-7.452, 6.342, -18.146], [-2.948, 7.913, -18.195], [-2.96, 3.163, -18.137], [-0.676, 1.59, -18.059], [-5.22, 9.523, -18.083], [-0.67, 6.335, -18.048], [1.561, 4.737, -17.985], [-2.972, 10.308, -16.82], [-5.19, 7.144, -16.782], [-0.661, 8.673, -16.738], [-2.947, 5.545, -16.708], [1.562, 7.081, -16.622], [1.564, 2.352, -16.578], [-0.67, 4.022, -16.582], [3.805, 5.565, -16.518], [-5.188, 4.729, -15.453], [-2.918, 7.869, -15.379], [-2.96, 3.236, -15.283], [-7.365, 6.393, -15.136], [-0.674, 1.638, -15.13], [-5.153, 9.503, -15.087], [1.525, 4.593, -14.948], [-0.636, 6.524, -14.938], [-2.564, 10.018, -14.019], [-0.946, 4.14, -13.686], [-3.363, 5.7, -13.646], [-4.975, 11.983, -13.538], [-5.959, 7.72, -13.391], [1.826, 7.806, -13.378], [0.113, 4.75, -11.468], [2.15, 3.084, -11.295], [-4.328, 4.847, -11.15], [-2.129, 3.301, -11.175], [-4.683, 11.092, -11.024], [-2.228, 10.043, -11.074], [-2.216, 7.987, -9.136], [-0.039, 6.19, -9.132], [2.213, 7.897, -8.974], [-6.779, 7.86, -8.943], [-4.455, 6.283, -8.934], [4.447, 6.23, -8.815], [-4.489, 4.759, -6.73], [-2.204, 9.561, -6.784], [-4.494, 10.994, -6.671], [2.206, 3.286, -6.748], [-0.022, 4.784, -6.808], [-2.252, 3.288, -6.744], [-4.501, 6.213, -4.5], [-2.25, 7.905, -4.5], [-4.501, 12.537, -4.5], [-6.751, 7.905, -4.5], [0.0, 6.213, -4.5], [2.25, 7.905, -4.5], [-4.501, 4.744, -2.25], [-2.25, 9.598, -2.25], [-4.501, 11.068, -2.25], [2.25, 3.273, -2.25], [0.0, 4.744, -2.25], [-2.25, 3.273, -2.25], [-4.501, 6.213, 0.0], [-2.25, 7.905, 0.0], [-4.501, 12.537, 0.0], [-6.751, 7.905, 0.0], [0.0, 6.213, 0.0], [2.25, 7.905, 0.0], [-4.501, 4.744, 2.25], [-2.25, 9.598, 2.25], [-4.501, 11.068, 2.25], [2.25, 3.273, 2.25], [0.0, 4.744, 2.25], [-2.25, 3.273, 2.25], [-4.501, 6.213, 4.5], [-2.25, 7.905, 4.5], [-4.501, 12.537, 4.5], [-6.751, 7.905, 4.5], [0.0, 6.213, 4.5], [2.25, 7.905, 4.5], [-4.581, 4.616, 6.622], [-2.392, 9.575, 6.75], [-4.554, 11.121, 6.801], [2.314, 3.139, 6.892], [0.089, 4.671, 6.63], [-2.234, 3.321, 6.769], [0.293, 6.464, 8.554], [-2.288, 7.604, 8.785], [-0.029, 0.011, 9.037], [-4.624, 6.037, 8.85], [-6.686, 7.885, 9.26], [-2.147, 1.882, 9.205], [0.629, 4.958, 10.711], [-2.675, 9.478, 10.775], [-4.739, 4.222, 10.839], [-4.633, 11.053, 11.172], [-2.843, 2.833, 11.612], [-6.689, 9.367, 11.844], [-1.57, 5.169, 11.987], [-0.659, 2.053, 12.838], [1.184, 6.019, 13.067], [-4.007, 4.859, 13.118], [-2.127, 8.076, 13.278], [-6.232, 6.367, 13.397], [-4.605, 11.154, 13.926], [0.64, 8.744, 14.409], [-6.326, 8.81, 14.473], [0.349, 3.827, 14.541], [-1.936, 10.333, 14.639], [-1.794, 5.528, 14.663], [-4.078, 7.168, 14.722], [2.876, 7.07, 14.81], [0.45, 6.306, 15.953], [2.638, 4.679, 16.067], [-4.072, 4.713, 16.074], [-6.341, 6.335, 16.101], [-4.08, 9.499, 16.109], [0.486, 1.594, 16.174], [-1.796, 7.948, 16.113], [-1.776, 3.18, 16.12], [-4.077, 11.848, 17.473], [0.465, 8.669, 17.429], [-6.297, 8.697, 17.534], [2.697, 7.087, 17.533], [-1.782, 5.544, 17.494], [-1.812, 10.283, 17.536], [0.457, 3.962, 17.581], [-4.049, 7.113, 17.6], [-4.054, 4.714, 18.906], [-1.787, 7.938, 18.934], [-6.32, 6.31, 18.947], [-4.046, 9.512, 18.982], [0.45, 1.561, 19.008], [2.716, 4.733, 18.993], [-1.795, 3.146, 18.953], [0.459, 6.332, 18.908], [-1.804, 10.3, 20.404], [-4.071, 7.121, 20.385], [-4.05, 11.853, 20.434], [-6.299, 8.687, 20.45], [2.697, 7.087, 20.395], [0.471, 3.964, 20.424], [0.449, 8.684, 20.324], [-1.793, 5.544, 20.307], [-4.05, 9.512, 21.873], [-6.314, 6.306, 21.894], [2.709, 4.754, 21.911], [0.449, 1.551, 21.856], [0.479, 6.337, 21.798], [-1.81, 3.132, 21.776], [-1.8, 7.926, 21.745], [-4.054, 4.734, 21.744]]}}, {"contact_face": "(100)", "contact_strains_percent": [2.2, -4.3], "area_angstrom2": 113.9, "formula": "Cd52Pt105Se24Te28", "electron_barrier_eV": -0.01, "hole_barrier_eV": 1.1, "interface_energy_J_per_m2": 0.48, "k_mesh": [4, 2, 1], "largest_force_eV_per_angstrom": 0.046, "relaxation_settled": true, "thickest_mixed_layer_angstrom": 0.0, "contact_atoms": 105, "contact_atoms_over_3.6_angstrom_from_the_semiconductors": 75, "structure_from_the_learned_potential": {"lattice_angstrom": [[-9.002, 0.0, 0.0], [-4.501, -12.648, 0.0], [5.407, 3.807, 43.16]], "species": ["Pt", "Pt", "Pt", "Pt", "Pt", "Pt", "Pt", "Pt", "Pt", "Pt", "Pt", "Pt", "Pt", "Pt", "Pt", "Pt", "Pt", "Pt", "Pt", "Pt", "Pt", "Pt", "Pt", "Pt", "Pt", "Pt", "Pt", "Pt", "Pt", "Pt", "Te", "Te", "Te", "Cd", "Cd", "Te", "Cd", "Cd", "Cd", "Se", "Se", "Se", "Se", "Cd", "Cd", "Cd", "Te", "Te", "Cd", "Te", "Te", "Cd", "Cd", "Cd", "Se", "Cd", "Se", "Cd", "Se", "Cd", "Se", "Cd", "Cd", "Te", "Cd", "Te", "Cd", "Te", "Cd", "Te", "Se", "Cd", "Se", "Cd", "Se", "Cd", "Se", "Cd", "Cd", "Te", "Cd", "Te", "Cd", "Te", "Cd", "Te", "Se", "Cd", "Se", "Cd", "Se", "Cd", "Se", "Cd", "Cd", "Te", "Cd", "Te", "Cd", "Te", "Cd", "Te", "Se", "Cd", "Se", "Cd", "Se", "Cd", "Se", "Cd", "Cd", "Cd", "Cd", "Te", "Te", "Cd", "Te", "Te", "Cd", "Cd", "Cd", "Se", "Se", "Se", "Se", "Cd", "Cd", "Cd", "Te", "Cd", "Cd", "Te", "Te", "Te", "Pt", "Pt", "Pt", "Pt", "Pt", "Pt", "Pt", "Pt", "Pt", "Pt", "Pt", "Pt", "Pt", "Pt", "Pt", "Pt", "Pt", "Pt", "Pt", "Pt", "Pt", "Pt", "Pt", "Pt", "Pt", "Pt", "Pt", "Pt", "Pt", "Pt", "Pt", "Pt", "Pt", "Pt", "Pt", "Pt", "Pt", "Pt", "Pt", "Pt", "Pt", "Pt", "Pt", "Pt", "Pt", "Pt", "Pt", "Pt", "Pt", "Pt", "Pt", "Pt", "Pt", "Pt", "Pt", "Pt", "Pt", "Pt", "Pt", "Pt", "Pt", "Pt", "Pt", "Pt", "Pt", "Pt", "Pt", "Pt", "Pt", "Pt", "Pt", "Pt", "Pt", "Pt", "Pt"], "cartesian_positions_angstrom": [[-2.492, -1.287, -17.639], [-8.78, -8.861, -17.566], [-10.603, -12.23, -17.621], [-4.316, -4.663, -17.553], [-5.177, -10.553, -17.577], [-7.912, -2.985, -17.58], [-7.874, -11.376, -17.588], [-5.195, -2.12, -17.59], [-7.034, -5.507, -17.505], [-8.824, -0.446, -17.576], [-11.483, -9.697, -17.525], [-1.592, -3.844, -17.53], [-6.037, -8.026, -17.464], [-9.713, -6.351, -17.451], [-3.404, -7.156, -17.445], [-7.91, -7.271, -15.544], [-4.302, -0.423, -15.621], [-6.044, -3.717, -15.577], [-9.6, -2.129, -15.599], [-3.454, -2.919, -15.581], [-6.974, -1.242, -15.583], [-12.5, -11.453, -15.571], [-9.637, -10.534, -15.508], [-6.915, -9.731, -15.474], [-6.07, -12.314, -15.503], [-10.631, -8.014, -15.44], [-5.282, -6.308, -15.386], [-2.528, -5.491, -15.39], [-4.36, -8.844, -15.354], [-8.723, -4.714, -15.232], [-11.497, -9.906, -13.821], [-1.728, -3.587, -13.806], [-7.819, -11.485, -13.783], [-5.227, -1.886, -13.566], [-8.696, -0.536, -13.526], [-6.757, -4.912, -13.423], [-9.484, -6.709, -13.371], [-6.354, -8.209, -13.308], [-3.568, -6.761, -13.32], [-8.857, -7.986, -11.219], [-4.521, -7.871, -11.181], [-8.903, -1.433, -11.073], [-4.52, -1.585, -11.058], [-6.778, -3.054, -11.018], [-2.187, -2.812, -10.955], [-11.188, -9.177, -10.898], [-6.753, -10.812, -9.375], [-2.193, -4.796, -9.019], [-8.971, -6.563, -8.973], [-11.248, -11.104, -8.948], [-6.782, -4.801, -8.898], [-4.5, -6.414, -8.908], [-8.824, -12.549, -8.833], [-4.682, -12.533, -8.806], [-8.977, -7.957, -6.712], [-11.25, -9.36, -6.725], [-4.519, -7.94, -6.728], [-6.748, -9.532, -6.879], [-4.475, -1.576, -6.756], [-6.75, -3.01, -6.71], [-9.022, -1.57, -6.747], [-2.245, -3.082, -6.746], [-9.002, -6.435, -4.5], [-11.252, -11.068, -4.5], [-4.501, -6.435, -4.5], [-6.751, -11.068, -4.5], [-4.501, -0.111, -4.5], [-6.751, -4.744, -4.5], [-9.002, -0.111, -4.5], [-2.25, -4.744, -4.5], [-9.002, -7.905, -2.25], [-11.252, -9.375, -2.25], [-4.501, -7.905, -2.25], [-6.751, -9.375, -2.25], [-4.501, -1.581, -2.25], [-6.751, -3.051, -2.25], [-9.002, -1.581, -2.25], [-2.25, -3.051, -2.25], [-9.002, -6.435, 0.0], [-11.252, -11.068, 0.0], [-4.501, -6.435, 0.0], [-6.751, -11.068, 0.0], [-4.501, -0.111, 0.0], [-6.751, -4.744, 0.0], [-9.002, -0.111, 0.0], [-2.25, -4.744, 0.0], [-9.002, -7.905, 2.25], [-11.252, -9.375, 2.25], [-4.501, -7.905, 2.25], [-6.751, -9.375, 2.25], [-4.501, -1.581, 2.25], [-6.751, -3.051, 2.25], [-9.002, -1.581, 2.25], [-2.25, -3.051, 2.25], [-9.002, -6.435, 4.5], [-11.252, -11.068, 4.5], [-4.501, -6.435, 4.5], [-6.751, -11.068, 4.5], [-4.501, -0.111, 4.5], [-6.751, -4.744, 4.5], [-9.002, -0.111, 4.5], [-2.25, -4.744, 4.5], [-9.022, -7.895, 6.746], [-11.248, -9.404, 6.746], [-4.477, -7.899, 6.755], [-6.75, -9.335, 6.714], [-4.479, -1.636, 6.71], [-6.752, -3.04, 6.729], [-9.023, -1.619, 6.726], [-2.25, -3.21, 6.881], [-9.186, -6.213, 8.808], [-4.33, -6.229, 8.837], [-9.006, -0.092, 8.904], [-6.786, -11.128, 8.898], [-6.752, -4.782, 8.951], [-4.48, -0.233, 8.963], [-11.203, -11.12, 9.013], [-2.257, -4.493, 9.376], [-6.692, -2.837, 10.886], [-11.189, -9.142, 10.955], [-6.781, -9.379, 11.012], [-4.524, -7.922, 11.058], [-8.905, -7.765, 11.07], [-9.036, -1.55, 11.17], [-4.366, -1.645, 11.216], [-8.103, -0.425, 13.31], [-1.889, -1.878, 13.295], [-5.014, -0.371, 13.367], [-6.78, -11.236, 13.444], [-8.709, -6.855, 13.52], [-5.247, -8.198, 13.566], [-3.34, -5.152, 13.776], [-10.748, -9.89, 13.818], [-7.018, -3.566, 13.812], [-8.752, -11.025, 15.247], [-8.893, -2.507, 15.336], [-11.561, -11.807, 15.381], [-5.315, -12.621, 15.375], [-10.58, -5.972, 15.49], [-6.163, -1.678, 15.432], [-2.441, -3.396, 15.462], [-5.159, -4.198, 15.498], [-8.014, -5.112, 15.561], [-6.983, -7.545, 15.583], [-3.475, -9.232, 15.587], [-9.607, -8.434, 15.604], [-6.067, -10.022, 15.587], [-3.448, -0.941, 15.541], [-4.31, -6.733, 15.618], [-7.959, -0.829, 17.431], [-9.765, -12.676, 17.452], [-1.587, -1.697, 17.46], [-10.613, -10.158, 17.522], [-7.012, -3.358, 17.519], [-7.083, -11.827, 17.501], [-8.811, -6.743, 17.574], [-3.378, -5.033, 17.582], [-5.196, -8.422, 17.591], [-4.351, -10.98, 17.549], [-7.923, -9.291, 17.583], [-9.694, -4.21, 17.565], [-6.098, -5.881, 17.619], [-4.321, -2.532, 17.565], [-11.484, -7.588, 17.629], [-10.565, -5.89, 19.605], [-7.872, -5.033, 19.584], [-5.172, -4.189, 19.583], [-2.468, -3.352, 19.56], [-3.43, -9.286, 19.58], [-9.703, -8.445, 19.585], [-6.989, -7.578, 19.612], [-4.276, -6.729, 19.61], [-5.257, -12.666, 19.525], [-11.563, -11.827, 19.506], [-8.872, -10.998, 19.531], [-6.163, -10.144, 19.554], [-8.801, -2.512, 19.537], [-6.139, -1.688, 19.534], [-3.437, -0.853, 19.541], [-8.764, -6.731, 21.606], [-6.054, -5.872, 21.592], [-3.342, -5.028, 21.614], [-9.652, -4.195, 21.595], [-10.646, -10.148, 21.559], [-7.924, -9.286, 21.552], [-5.206, -8.43, 21.593], [-11.48, -7.579, 21.572], [-7.94, -0.85, 21.552], [-9.762, -12.68, 21.555], [-7.067, -11.834, 21.559], [-4.359, -10.981, 21.544], [-6.97, -3.348, 21.608], [-4.292, -2.522, 21.591], [-1.617, -1.694, 21.578], [-6.983, -7.579, 23.586], [-4.262, -6.723, 23.594], [-10.537, -5.878, 23.608], [-7.85, -5.031, 23.626], [-8.828, -10.992, 23.556], [-6.129, -10.133, 23.545], [-3.41, -9.278, 23.546], [-9.693, -8.442, 23.55], [-6.105, -1.692, 23.641], [-3.428, -0.867, 23.619], [-5.244, -12.673, 23.586], [-11.541, -11.828, 23.556], [-5.173, -4.198, 23.627], [-2.464, -3.361, 23.628], [-8.787, -2.526, 23.622]]}, "structure_relaxed_in_r2scan": {"lattice_angstrom": [[-9.002, 0.0, 0.0], [-4.501, -12.648, 0.0], [5.394, 3.819, 43.118]], "species": ["Pt", "Pt", "Pt", "Pt", "Pt", "Pt", "Pt", "Pt", "Pt", "Pt", "Pt", "Pt", "Pt", "Pt", "Pt", "Pt", "Pt", "Pt", "Pt", "Pt", "Pt", "Pt", "Pt", "Pt", "Pt", "Pt", "Pt", "Pt", "Pt", "Pt", "Te", "Te", "Te", "Cd", "Cd", "Te", "Cd", "Cd", "Cd", "Se", "Se", "Se", "Se", "Cd", "Cd", "Cd", "Te", "Te", "Cd", "Te", "Te", "Cd", "Cd", "Cd", "Se", "Cd", "Se", "Cd", "Se", "Cd", "Se", "Cd", "Cd", "Te", "Cd", "Te", "Cd", "Te", "Cd", "Te", "Se", "Cd", "Se", "Cd", "Se", "Cd", "Se", "Cd", "Cd", "Te", "Cd", "Te", "Cd", "Te", "Cd", "Te", "Se", "Cd", "Se", "Cd", "Se", "Cd", "Se", "Cd", "Cd", "Te", "Cd", "Te", "Cd", "Te", "Cd", "Te", "Se", "Cd", "Se", "Cd", "Se", "Cd", "Se", "Cd", "Cd", "Cd", "Cd", "Te", "Te", "Cd", "Te", "Te", "Cd", "Cd", "Cd", "Se", "Se", "Se", "Se", "Cd", "Cd", "Cd", "Te", "Cd", "Cd", "Te", "Te", "Te", "Pt", "Pt", "Pt", "Pt", "Pt", "Pt", "Pt", "Pt", "Pt", "Pt", "Pt", "Pt", "Pt", "Pt", "Pt", "Pt", "Pt", "Pt", "Pt", "Pt", "Pt", "Pt", "Pt", "Pt", "Pt", "Pt", "Pt", "Pt", "Pt", "Pt", "Pt", "Pt", "Pt", "Pt", "Pt", "Pt", "Pt", "Pt", "Pt", "Pt", "Pt", "Pt", "Pt", "Pt", "Pt", "Pt", "Pt", "Pt", "Pt", "Pt", "Pt", "Pt", "Pt", "Pt", "Pt", "Pt", "Pt", "Pt", "Pt", "Pt", "Pt", "Pt", "Pt", "Pt", "Pt", "Pt", "Pt", "Pt", "Pt", "Pt", "Pt", "Pt", "Pt", "Pt", "Pt"], "cartesian_positions_angstrom": [[-2.488, -1.299, -17.64], [-8.766, -8.868, -17.604], [-10.615, -12.234, -17.656], [-4.326, -4.681, -17.562], [-5.163, -10.551, -17.611], [-7.915, -2.994, -17.594], [-7.873, -11.383, -17.595], [-5.205, -2.134, -17.587], [-7.038, -5.509, -17.493], [-8.828, -0.45, -17.57], [-11.472, -9.688, -17.539], [-1.58, -3.86, -17.512], [-6.018, -8.029, -17.47], [-9.704, -6.364, -17.456], [-3.39, -7.152, -17.443], [-7.91, -7.269, -15.547], [-4.313, -0.438, -15.648], [-6.056, -3.722, -15.555], [-9.588, -2.134, -15.588], [-3.482, -2.931, -15.591], [-6.982, -1.25, -15.57], [-12.497, -11.456, -15.583], [-9.636, -10.549, -15.561], [-6.904, -9.721, -15.5], [-6.052, -12.32, -15.514], [-10.59, -8.017, -15.448], [-5.306, -6.315, -15.367], [-2.548, -5.51, -15.398], [-4.349, -8.837, -15.362], [-8.736, -4.719, -15.189], [-11.483, -9.905, -13.842], [-1.752, -3.593, -13.821], [-7.824, -11.481, -13.832], [-5.229, -1.899, -13.577], [-8.709, -0.52, -13.533], [-6.774, -4.922, -13.394], [-9.464, -6.738, -13.361], [-6.345, -8.211, -13.344], [-3.576, -6.767, -13.322], [-8.874, -7.981, -11.16], [-4.535, -7.878, -11.165], [-8.909, -1.41, -11.053], [-4.525, -1.588, -11.042], [-6.797, -3.051, -11.06], [-2.181, -2.778, -10.963], [-11.206, -9.16, -10.904], [-6.753, -10.822, -9.342], [-2.208, -4.786, -9.026], [-8.982, -6.54, -8.951], [-11.248, -11.103, -8.944], [-6.788, -4.786, -8.896], [-4.516, -6.414, -8.916], [-8.832, -12.564, -8.841], [-4.673, -12.542, -8.796], [-8.977, -7.954, -6.695], [-11.251, -9.349, -6.738], [-4.519, -7.934, -6.721], [-6.747, -9.51, -6.879], [-4.474, -1.574, -6.742], [-6.746, -2.998, -6.723], [-9.022, -1.575, -6.73], [-2.249, -3.078, -6.764], [-9.002, -6.435, -4.5], [-11.252, -11.068, -4.5], [-4.501, -6.435, -4.5], [-6.751, -11.068, -4.5], [-4.501, -0.111, -4.5], [-6.751, -4.744, -4.5], [-9.002, -0.111, -4.5], [-2.25, -4.744, -4.5], [-9.002, -7.905, -2.25], [-11.252, -9.375, -2.25], [-4.501, -7.905, -2.25], [-6.751, -9.375, -2.25], [-4.501, -1.581, -2.25], [-6.751, -3.051, -2.25], [-9.002, -1.581, -2.25], [-2.25, -3.051, -2.25], [-9.002, -6.435, 0.0], [-11.252, -11.068, 0.0], [-4.501, -6.435, 0.0], [-6.751, -11.068, 0.0], [-4.501, -0.111, 0.0], [-6.751, -4.744, 0.0], [-9.002, -0.111, 0.0], [-2.25, -4.744, 0.0], [-9.002, -7.905, 2.25], [-11.252, -9.375, 2.25], [-4.501, -7.905, 2.25], [-6.751, -9.375, 2.25], [-4.501, -1.581, 2.25], [-6.751, -3.051, 2.25], [-9.002, -1.581, 2.25], [-2.25, -3.051, 2.25], [-9.002, -6.435, 4.5], [-11.252, -11.068, 4.5], [-4.501, -6.435, 4.5], [-6.751, -11.068, 4.5], [-4.501, -0.111, 4.5], [-6.751, -4.744, 4.5], [-9.002, -0.111, 4.5], [-2.25, -4.744, 4.5], [-9.024, -7.898, 6.732], [-11.252, -9.399, 6.762], [-4.477, -7.896, 6.745], [-6.748, -9.321, 6.722], [-4.477, -1.635, 6.695], [-6.752, -3.03, 6.74], [-9.022, -1.615, 6.719], [-2.248, -3.192, 6.883], [-9.175, -6.226, 8.807], [-4.335, -6.249, 8.854], [-9.021, -0.09, 8.908], [-6.792, -11.112, 8.893], [-6.749, -4.781, 8.951], [-4.486, -0.215, 8.944], [-11.214, -11.111, 9.02], [-2.255, -4.505, 9.348], [-6.715, -2.819, 10.893], [-11.179, -9.121, 10.976], [-6.789, -9.391, 11.063], [-4.522, -7.927, 11.056], [-8.905, -7.752, 11.062], [-9.046, -1.538, 11.162], [-4.383, -1.64, 11.165], [-8.096, -0.429, 13.33], [-1.873, -1.88, 13.33], [-4.993, -0.394, 13.364], [-6.796, -11.243, 13.437], [-8.721, -6.849, 13.539], [-5.24, -8.228, 13.591], [-3.336, -5.166, 13.82], [-10.766, -9.908, 13.847], [-7.006, -3.56, 13.826], [-8.77, -11.029, 15.225], [-8.888, -2.506, 15.347], [-11.593, -11.817, 15.423], [-5.338, -12.628, 15.365], [-10.555, -5.973, 15.515], [-6.135, -1.674, 15.44], [-2.445, -3.384, 15.478], [-5.158, -4.21, 15.54], [-7.997, -5.117, 15.568], [-6.986, -7.556, 15.581], [-3.496, -9.243, 15.616], [-9.595, -8.44, 15.616], [-6.076, -10.03, 15.596], [-3.449, -0.934, 15.547], [-4.325, -6.745, 15.644], [-7.959, -0.818, 17.445], [-9.76, -12.684, 17.47], [-1.574, -1.698, 17.464], [-10.599, -10.168, 17.537], [-7.007, -3.345, 17.524], [-7.095, -11.824, 17.509], [-8.815, -6.738, 17.576], [-3.373, -5.031, 17.586], [-5.196, -8.424, 17.611], [-4.367, -10.989, 17.595], [-7.916, -9.288, 17.629], [-9.682, -4.203, 17.59], [-6.101, -5.877, 17.655], [-4.31, -2.531, 17.592], [-11.484, -7.597, 17.646], [-10.561, -5.88, 19.599], [-7.873, -5.029, 19.584], [-5.159, -4.183, 19.589], [-2.456, -3.346, 19.558], [-3.416, -9.298, 19.591], [-9.711, -8.453, 19.593], [-6.992, -7.576, 19.605], [-4.267, -6.732, 19.613], [-5.271, -12.676, 19.541], [-11.554, -11.832, 19.527], [-8.873, -11.012, 19.557], [-6.152, -10.144, 19.569], [-8.781, -2.501, 19.538], [-6.138, -1.688, 19.541], [-3.435, -0.856, 19.543], [-8.762, -6.727, 21.595], [-6.052, -5.872, 21.546], [-3.325, -5.018, 21.593], [-9.638, -4.188, 21.571], [-10.648, -10.16, 21.57], [-7.926, -9.282, 21.525], [-5.204, -8.44, 21.59], [-11.473, -7.579, 21.54], [-7.935, -0.853, 21.552], [-9.766, -12.691, 21.553], [-7.07, -11.838, 21.559], [-4.358, -10.992, 21.536], [-6.964, -3.344, 21.591], [-4.285, -2.521, 21.563], [-1.608, -1.694, 21.567], [-6.986, -7.573, 23.54], [-4.26, -6.718, 23.521], [-10.536, -5.878, 23.563], [-7.829, -5.016, 23.582], [-8.836, -10.993, 23.53], [-6.144, -10.136, 23.52], [-3.412, -9.282, 23.52], [-9.702, -8.44, 23.511], [-6.097, -1.697, 23.612], [-3.438, -0.878, 23.584], [-5.245, -12.671, 23.561], [-11.545, -11.842, 23.548], [-5.164, -4.192, 23.568], [-2.453, -3.354, 23.592], [-8.793, -2.527, 23.589]]}}, {"contact_face": "(100)", "contact_strains_percent": [-1.5, -7.0], "area_angstrom2": 85.4, "formula": "Cd39Pt80Se18Te21", "electron_barrier_eV": -0.34, "hole_barrier_eV": 1.43, "interface_energy_J_per_m2": 0.33, "k_mesh": [4, 2, 1], "largest_force_eV_per_angstrom": 0.067, "relaxation_settled": true, "thickest_mixed_layer_angstrom": 0.0, "contact_atoms": 80, "contact_atoms_over_3.6_angstrom_from_the_semiconductors": 52, "structure_from_the_learned_potential": {"lattice_angstrom": [[4.501, 6.324, 0.0], [-9.002, 6.324, 0.0], [2.999, -2.065, 43.597]], "species": ["Pt", "Pt", "Pt", "Pt", "Pt", "Pt", "Pt", "Pt", "Pt", "Pt", "Pt", "Pt", "Pt", "Pt", "Pt", "Pt", "Pt", "Pt", "Pt", "Pt", "Pt", "Pt", "Cd", "Te", "Te", "Te", "Cd", "Cd", "Se", "Cd", "Cd", "Se", "Se", "Cd", "Te", "Cd", "Te", "Te", "Cd", "Cd", "Se", "Cd", "Se", "Cd", "Se", "Cd", "Cd", "Te", "Cd", "Te", "Cd", "Te", "Se", "Cd", "Se", "Cd", "Se", "Cd", "Cd", "Te", "Cd", "Te", "Cd", "Te", "Se", "Cd", "Se", "Cd", "Se", "Cd", "Cd", "Te", "Cd", "Te", "Cd", "Te", "Se", "Cd", "Se", "Cd", "Se", "Cd", "Cd", "Cd", "Te", "Te", "Cd", "Te", "Cd", "Se", "Cd", "Se", "Cd", "Se", "Cd", "Cd", "Te", "Te", "Te", "Cd", "Pt", "Pt", "Pt", "Pt", "Pt", "Pt", "Pt", "Pt", "Pt", "Pt", "Pt", "Pt", "Pt", "Pt", "Pt", "Pt", "Pt", "Pt", "Pt", "Pt", "Pt", "Pt", "Pt", "Pt", "Pt", "Pt", "Pt", "Pt", "Pt", "Pt", "Pt", "Pt", "Pt", "Pt", "Pt", "Pt", "Pt", "Pt", "Pt", "Pt", "Pt", "Pt", "Pt", "Pt", "Pt", "Pt", "Pt", "Pt", "Pt", "Pt", "Pt", "Pt", "Pt", "Pt", "Pt", "Pt", "Pt", "Pt"], "cartesian_positions_angstrom": [[-6.794, 5.464, -17.595], [-1.149, 3.857, -17.681], [1.081, 7.058, -17.672], [-3.756, 3.338, -17.656], [-0.816, 1.255, -17.666], [-4.545, 8.625, -17.563], [-1.877, 9.09, -17.548], [-7.2, 8.15, -17.552], [-1.471, 6.453, -17.535], [1.403, 4.465, -17.548], [-4.121, 5.978, -17.471], [-4.964, 11.276, -17.463], [-5.287, 4.443, -15.498], [-8.274, 6.484, -15.486], [-3.488, 10.14, -15.468], [-2.545, 4.614, -15.506], [-5.592, 7.119, -15.436], [-0.002, 2.843, -15.483], [2.48, 6.377, -15.467], [-2.89, 7.378, -15.429], [-6.195, 9.886, -15.425], [-0.013, 8.073, -15.446], [-0.013, 5.452, -14.837], [-2.262, 2.36, -14.219], [-1.819, 9.042, -13.798], [-7.241, 8.205, -13.751], [-5.056, 11.474, -13.486], [-4.04, 5.881, -13.468], [0.002, 4.917, -11.528], [-2.124, 3.377, -11.29], [2.026, 3.326, -11.066], [-4.382, 4.856, -11.09], [-4.587, 10.947, -11.001], [-2.181, 9.815, -10.999], [-2.289, 1.61, -9.113], [0.03, 6.106, -9.141], [-2.144, 7.924, -8.984], [-6.787, 7.849, -8.974], [4.419, 6.252, -8.854], [-4.424, 6.333, -8.852], [-4.474, 4.739, -6.729], [-2.224, 9.61, -6.709], [-4.518, 11.021, -6.712], [2.207, 3.262, -6.728], [-0.01, 4.759, -6.81], [-2.231, 3.232, -6.774], [-4.501, 6.213, -4.5], [-2.25, 7.905, -4.5], [-4.501, 12.537, -4.5], [-6.751, 7.905, -4.5], [0.0, 6.213, -4.5], [2.25, 7.905, -4.5], [-4.501, 4.744, -2.25], [-2.25, 9.598, -2.25], [-4.501, 11.068, -2.25], [2.25, 3.273, -2.25], [0.0, 4.744, -2.25], [-2.25, 3.273, -2.25], [-4.501, 6.213, 0.0], [-2.25, 7.905, 0.0], [-4.501, 12.537, 0.0], [-6.751, 7.905, 0.0], [0.0, 6.213, 0.0], [2.25, 7.905, 0.0], [-4.501, 4.744, 2.25], [-2.25, 9.598, 2.25], [-4.501, 11.068, 2.25], [2.25, 3.273, 2.25], [0.0, 4.744, 2.25], [-2.25, 3.273, 2.25], [-4.501, 6.213, 4.5], [-2.25, 7.905, 4.5], [-4.501, 12.537, 4.5], [-6.751, 7.905, 4.5], [0.0, 6.213, 4.5], [2.25, 7.905, 4.5], [-4.476, 4.742, 6.733], [-2.229, 9.609, 6.717], [-4.522, 11.023, 6.714], [2.208, 3.258, 6.735], [-0.014, 4.75, 6.792], [-2.239, 3.229, 6.776], [-4.428, 6.335, 8.859], [4.406, 6.242, 8.869], [-6.796, 7.838, 8.974], [-2.152, 7.935, 8.995], [0.014, 6.102, 9.111], [-2.302, 1.604, 9.106], [-2.189, 9.828, 11.013], [-4.604, 10.945, 11.022], [2.01, 3.327, 11.051], [-4.394, 4.874, 11.11], [-2.14, 3.398, 11.254], [-0.013, 4.912, 11.478], [-4.06, 5.906, 13.493], [-5.087, 11.497, 13.504], [-7.261, 8.253, 13.784], [-1.847, 9.081, 13.831], [-2.296, 2.41, 14.215], [-0.01, 5.479, 15.054], [-0.026, 8.137, 15.478], [2.503, 6.458, 15.488], [-6.251, 9.947, 15.462], [-0.05, 2.834, 15.51], [-2.895, 7.4, 15.458], [-5.596, 7.176, 15.455], [-2.586, 4.635, 15.544], [-3.53, 10.155, 15.493], [-8.264, 6.496, 15.496], [-5.33, 4.494, 15.529], [-4.989, 11.315, 17.485], [-4.15, 6.012, 17.499], [-1.503, 6.489, 17.585], [-7.22, 8.176, 17.562], [-1.898, 9.124, 17.571], [1.387, 4.487, 17.631], [1.058, 7.084, 17.694], [-4.565, 8.662, 17.597], [-1.172, 3.894, 17.715], [-3.779, 3.372, 17.704], [-6.818, 5.49, 17.63], [-0.839, 1.292, 17.71], [-6.054, 9.706, 19.709], [-8.297, 6.528, 19.714], [2.569, 6.01, 19.71], [-0.07, 5.494, 19.766], [0.325, 2.848, 19.731], [-2.322, 2.335, 19.816], [-0.454, 8.13, 19.718], [-3.064, 7.598, 19.702], [-2.701, 4.978, 19.716], [-5.325, 4.444, 19.73], [-3.441, 10.221, 19.654], [-5.676, 7.078, 19.642], [1.443, 4.438, 21.822], [-0.808, 1.276, 21.814], [1.049, 7.076, 21.842], [-1.575, 6.547, 21.827], [-1.183, 3.919, 21.859], [-3.813, 3.396, 21.851], [-1.927, 9.173, 21.83], [-4.542, 8.655, 21.795], [-4.189, 6.028, 21.798], [-6.804, 5.479, 21.775], [-4.933, 11.283, 21.788], [-7.166, 8.123, 21.795], [-0.056, 5.499, 23.932], [-2.315, 2.348, 23.919], [-0.438, 8.128, 23.982], [-3.048, 7.607, 23.919], [-2.672, 4.982, 23.977], [-5.288, 4.435, 23.895], [-3.412, 10.226, 23.921], [-6.041, 9.711, 23.875], [-5.658, 7.073, 23.898], [-8.295, 6.547, 23.819], [2.565, 6.026, 23.915], [0.322, 2.873, 23.927]]}, "structure_relaxed_in_r2scan": {"lattice_angstrom": [[4.501, 6.324, 0.0], [-9.002, 6.324, 0.0], [2.999, -2.082, 43.575]], "species": ["Pt", "Pt", "Pt", "Pt", "Pt", "Pt", "Pt", "Pt", "Pt", "Pt", "Pt", "Pt", "Pt", "Pt", "Pt", "Pt", "Pt", "Pt", "Pt", "Pt", "Pt", "Pt", "Cd", "Te", "Te", "Te", "Cd", "Cd", "Se", "Cd", "Cd", "Se", "Se", "Cd", "Te", "Cd", "Te", "Te", "Cd", "Cd", "Se", "Cd", "Se", "Cd", "Se", "Cd", "Cd", "Te", "Cd", "Te", "Cd", "Te", "Se", "Cd", "Se", "Cd", "Se", "Cd", "Cd", "Te", "Cd", "Te", "Cd", "Te", "Se", "Cd", "Se", "Cd", "Se", "Cd", "Cd", "Te", "Cd", "Te", "Cd", "Te", "Se", "Cd", "Se", "Cd", "Se", "Cd", "Cd", "Cd", "Te", "Te", "Cd", "Te", "Cd", "Se", "Cd", "Se", "Cd", "Se", "Cd", "Cd", "Te", "Te", "Te", "Cd", "Pt", "Pt", "Pt", "Pt", "Pt", "Pt", "Pt", "Pt", "Pt", "Pt", "Pt", "Pt", "Pt", "Pt", "Pt", "Pt", "Pt", "Pt", "Pt", "Pt", "Pt", "Pt", "Pt", "Pt", "Pt", "Pt", "Pt", "Pt", "Pt", "Pt", "Pt", "Pt", "Pt", "Pt", "Pt", "Pt", "Pt", "Pt", "Pt", "Pt", "Pt", "Pt", "Pt", "Pt", "Pt", "Pt", "Pt", "Pt", "Pt", "Pt", "Pt", "Pt", "Pt", "Pt", "Pt", "Pt", "Pt", "Pt"], "cartesian_positions_angstrom": [[-6.791, 5.473, -17.616], [-1.151, 3.846, -17.655], [1.078, 7.094, -17.651], [-3.77, 3.366, -17.658], [-0.813, 1.248, -17.653], [-4.545, 8.629, -17.564], [-1.89, 9.101, -17.56], [-7.194, 8.162, -17.536], [-1.468, 6.45, -17.526], [1.389, 4.501, -17.513], [-4.139, 6.004, -17.474], [-4.952, 11.265, -17.474], [-5.261, 4.435, -15.507], [-8.311, 6.512, -15.501], [-3.47, 10.173, -15.473], [-2.538, 4.63, -15.5], [-5.61, 7.098, -15.432], [0.013, 2.866, -15.466], [2.462, 6.342, -15.457], [-2.925, 7.399, -15.428], [-6.151, 9.863, -15.431], [-0.033, 8.067, -15.45], [-0.032, 5.463, -14.789], [-2.262, 2.348, -14.231], [-1.827, 9.058, -13.814], [-7.233, 8.211, -13.75], [-5.04, 11.465, -13.501], [-4.052, 5.868, -13.483], [0.009, 4.892, -11.449], [-2.116, 3.314, -11.407], [2.047, 3.309, -11.095], [-4.354, 4.835, -11.071], [-4.581, 10.93, -10.986], [-2.161, 9.823, -11.037], [-2.285, 1.614, -9.126], [0.032, 6.102, -9.114], [-2.145, 7.928, -8.988], [-6.782, 7.838, -8.966], [4.413, 6.239, -8.873], [-4.42, 6.313, -8.868], [-4.468, 4.738, -6.711], [-2.225, 9.613, -6.744], [-4.516, 11.026, -6.695], [2.212, 3.266, -6.758], [-0.008, 4.756, -6.773], [-2.231, 3.23, -6.81], [-4.501, 6.213, -4.5], [-2.25, 7.905, -4.5], [-4.501, 12.537, -4.5], [-6.751, 7.905, -4.5], [0.0, 6.213, -4.5], [2.25, 7.905, -4.5], [-4.501, 4.744, -2.25], [-2.25, 9.598, -2.25], [-4.501, 11.068, -2.25], [2.25, 3.273, -2.25], [0.0, 4.744, -2.25], [-2.25, 3.273, -2.25], [-4.501, 6.213, 0.0], [-2.25, 7.905, 0.0], [-4.501, 12.537, 0.0], [-6.751, 7.905, 0.0], [0.0, 6.213, 0.0], [2.25, 7.905, 0.0], [-4.501, 4.744, 2.25], [-2.25, 9.598, 2.25], [-4.501, 11.068, 2.25], [2.25, 3.273, 2.25], [0.0, 4.744, 2.25], [-2.25, 3.273, 2.25], [-4.501, 6.213, 4.5], [-2.25, 7.905, 4.5], [-4.501, 12.537, 4.5], [-6.751, 7.905, 4.5], [0.0, 6.213, 4.5], [2.25, 7.905, 4.5], [-4.474, 4.742, 6.716], [-2.232, 9.616, 6.744], [-4.524, 11.03, 6.702], [2.207, 3.264, 6.76], [-0.014, 4.757, 6.774], [-2.238, 3.229, 6.813], [-4.43, 6.316, 8.875], [4.397, 6.237, 8.887], [-6.797, 7.839, 8.973], [-2.159, 7.938, 8.995], [0.018, 6.106, 9.113], [-2.298, 1.622, 9.138], [-2.183, 9.83, 11.05], [-4.608, 10.935, 11.008], [2.014, 3.321, 11.091], [-4.379, 4.854, 11.09], [-2.137, 3.344, 11.411], [-0.011, 4.918, 11.463], [-4.08, 5.89, 13.505], [-5.075, 11.485, 13.522], [-7.259, 8.244, 13.779], [-1.856, 9.083, 13.833], [-2.273, 2.384, 14.262], [-0.053, 5.491, 14.91], [-0.05, 8.116, 15.47], [2.457, 6.376, 15.493], [-6.173, 9.889, 15.466], [0.003, 2.88, 15.519], [-2.946, 7.423, 15.448], [-5.631, 7.13, 15.456], [-2.578, 4.657, 15.53], [-3.493, 10.198, 15.497], [-8.323, 6.528, 15.509], [-5.292, 4.465, 15.539], [-4.974, 11.3, 17.504], [-4.165, 6.035, 17.499], [-1.489, 6.473, 17.548], [-7.215, 8.179, 17.581], [-1.912, 9.122, 17.574], [1.369, 4.521, 17.559], [1.056, 7.122, 17.668], [-4.569, 8.663, 17.592], [-1.18, 3.871, 17.692], [-3.799, 3.396, 17.694], [-6.818, 5.491, 17.648], [-0.834, 1.277, 17.689], [-6.061, 9.711, 19.699], [-8.3, 6.535, 19.736], [2.568, 6.002, 19.686], [-0.068, 5.492, 19.746], [0.336, 2.856, 19.716], [-2.318, 2.342, 19.78], [-0.46, 8.127, 19.7], [-3.062, 7.6, 19.682], [-2.702, 4.997, 19.69], [-5.322, 4.445, 19.733], [-3.445, 10.219, 19.655], [-5.674, 7.087, 19.651], [1.444, 4.44, 21.805], [-0.807, 1.278, 21.806], [1.052, 7.08, 21.804], [-1.574, 6.545, 21.807], [-1.181, 3.922, 21.82], [-3.812, 3.406, 21.828], [-1.929, 9.166, 21.808], [-4.54, 8.659, 21.797], [-4.184, 6.039, 21.802], [-6.799, 5.477, 21.778], [-4.932, 11.283, 21.793], [-7.166, 8.125, 21.8], [-0.051, 5.496, 23.908], [-2.316, 2.348, 23.877], [-0.442, 8.12, 23.952], [-3.053, 7.609, 23.923], [-2.67, 4.989, 23.956], [-5.292, 4.436, 23.874], [-3.409, 10.214, 23.918], [-6.04, 9.711, 23.864], [-5.65, 7.075, 23.905], [-8.293, 6.542, 23.831], [2.556, 6.025, 23.891], [0.319, 2.884, 23.921]]}}], "notes_on_the_results": {"notes": ["at electron barriers under 0.14 eV the Fermi level is inside r²SCAN's own conduction band, whose electrons may hold the barrier up", "in 1 of its 3 cells the two crystals have mixed, so the interface isn't abrupt: the barrier there is that of the mixed layer found, and not of the contact's own crystal and face, and the interface energy includes the heat of that reaction, as far as this thin cell and short search let it go", "the search could add or remove atoms at the chemical potentials given, as if from a reservoir, and the interface energy includes what that gained; had the two crystals been their only source, with pure elements left over or the alloy's proportions shifted, the same cells would give 0.45 J/m², or less if those elements reacted in turn"]}, "run_times": ["structure search with the learned potential PET-MAD, 3 runs (150 to 209 atoms): 986 to 1,386 s each on 16 vCPUs (AMD EPYC).", "r²SCAN relaxation in our DFT code, 2 runs (150 to 158 atoms): 375 to 392 s each on 16 vCPUs (AMD EPYC, Intel Xeon).", "r²SCAN single point in our DFT code (150 atoms): 341 s on 60 vCPUs (AMD EPYC).", "r²SCAN relaxation in our DFT code (209 atoms): 415 s on 60 vCPUs (AMD EPYC).", "r²SCAN single point in our DFT code, 2 runs (158 to 209 atoms): 151 to 459 s each on 60 vCPUs (AMD EPYC)."]}